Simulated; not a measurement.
{"formula": "CsCl", "space_group": "Pm-3m", "property": "the electronic and static permittivities, Born charges and optical vibrations at Γ", "method": {"name": "the dielectric response, starting from the crystal as relaxed in HSE06", "program": "our DFT code", "run_in": "HSE06", "as_run": ["Our DFT code calculated the response to a field and the vibrations at Γ by perturbation theory in HSE06, for the relaxed crystal."], "by_quantity": ["birefringence: HSE06, of the electrons alone, at long wavelengths; in size", "refractive index: HSE06, of the electrons alone, at long wavelengths"], "in_general": "Perturbation theory gives the electronic permittivity and, except in most magnets, the Born charges. Where it can't take the ground state's functional, another stands in. Harmonic vibrations give the ions' part. Against measurements, r²SCAN's electronic permittivity was typically 5% off (HSE06's 2%), at worst 31% high or 66% low, and the top frequency 3%. Across 120 crystals, r²SCAN's static permittivity was typically 4% off below 20, and 21% above. Our DFT code gives the electrons' response and force constants. A repeat uses VASP. Our own scripts take slopes where runs give only forces or Berry phases, impose symmetry and sum rules, find the modes, and apply Gonze and Lee's formulas."}, "notes": ["Our DFT code calculated the response to a field and the vibrations at Γ by perturbation theory in HSE06, for the relaxed crystal."], "structure": {"cell": {"a": 4.175}, "sites": [["Cs", "1a", 0, 0, 0], ["Cl", "1b", 0.5, 0.5, 0.5]], "relaxed_in": "HSE06", "starting_structure": "a measured one from the Crystallography Open Database"}, "values": {"electronic_permittivity": 2.63, "static_permittivity": 9.1, "refractive_index": 1.622, "birefringence": 0, "lowest_optical_vibration_at_Γ_in_cm⁻¹": 80, "highest_vibration_at_Γ_without_the_longitudinal_shift_in_cm⁻¹": 80, "highest_vibration_at_Γ_with_the_longitudinal_shift_in_cm⁻¹": 149}, "notes_on_the_results": {"notes": ["Electronic permittivity ε∞, with the ions held: 2.63. Well below the gap and above the vibrations, the mean gives a refractive index of 1.622.", "Born charges in e, as means over directions: Cs +1.31, Cl −1.31.", "Static permittivity, with the ions free and the cell held: 9.09. The ions' part comes from the vibration at 80 cm⁻¹, whose kinetic energy is 79% Cl and 21% Cs.", "Optical vibrations at Γ, without the longitudinal shift, in cm⁻¹: 80* (×3). Those marked * are infrared-active. With the field that a long polar wave brings, the highest frequency in any direction is 149 cm⁻¹."]}, "run_times": {"this_calculation": ["Our DFT code, HSE06 DFPT Γ-point phonons with their ground state (2 atoms, 128 k-points): 38 s on 16 vCPUs (Intel Xeon).", "Our DFT code, HSE06 single point (2 atoms, 32 k-points): 8 s on 16 vCPUs (Intel Xeon).", "Our DFT code, HSE06 DFPT permittivity and Born charges with their ground state (2 atoms, 32 k-points, 32-point k-mesh for the field's response in a reduced basis, 3×3×3 k-mesh for the exact exchange in that response): 29 s on 16 vCPUs (Intel Xeon).", "Together these used 20 vCPU-minutes."]}}